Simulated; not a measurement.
{"formula": "Na2Ni(SeO4)2·2H2O", "space_group": "P-1", "property": "magnetic ground state among collinear orders", "method": {"name": "r²SCAN+U (U = 2.4 eV on Ni)", "program": "dft", "known_error": "On oxides and halides with a U in our tests, it told rightly whether a magnet has a net moment or is an antiferromagnet in 158 of 184, missed measured ordered moments by 0.3 μB on average, and gave an order to 10 of 11 that really have none. Its competing phases and elements may have used one too. Put on one zero, their energies agreed within 0.13 meV per atom in nine of ten, but about one magnetic run in fifty ended in another state."}, "notes": ["The moments are spins alone, and a site's is that within a sphere whose radius is about 0.4 of its atom's shortest bond.", "In our tests on oxides of divalent Mn or Ni, the gap in r²SCAN with a U was mostly too narrow, by up to 1.8 eV."], "caution": "Some of these results are doubtful; see the notes after them.", "structure": {"cell": {"a": 5.49, "b": 5.918, "c": 7.148, "alpha": 108.65, "beta": 98.62, "gamma": 107.43}, "sites": [["Na", "2i", 0.3408, 0.7164, 0.2499], ["Ni", "1a", 0, 0, 0], ["H", "2i", 0.0835, 0.1523, 0.7053], ["H", "2i", 0.1385, 0.1245, 0.3886], ["Se", "2i", 0.3313, 0.669, 0.761], ["O", "2i", 0.0704, 0.9602, 0.2699], ["O", "2i", 0.0819, 0.6661, 0.8685], ["O", "2i", 0.2849, 0.367, 0.6285], ["O", "2i", 0.3504, 0.834, 0.617], ["O", "2i", 0.3956, 0.226, 0.0494]], "relaxed_in": "r²SCAN+U (U = 2.4 eV on Ni)", "starting_structure": "a measured one from the Crystallography Open Database"}, "values": {"magnetic_order": "antiferromagnetic", "kind_of_order_is_decided_in_this_method": true, "net_moment_μB_per_formula_unit": 0.0, "site_moments_μB": {"Ni": [1.72, -1.72]}, "list_of_orders": [{"order": "the ground state's order (spins opposed in all of the Ni–Ni pairs at 5.49 Å, none at 5.92 Å and all at 7.15 Å)", "energy_meV_per_magnetic_atom": -1.0}, {"order": "spins opposed in all of the Ni–Ni pairs at 5.49 Å, all at 5.92 Å and all at 7.15 Å", "energy_meV_per_magnetic_atom": -1.0}, {"order": "spins opposed in all of the Ni–Ni pairs at 5.49 Å, all at 5.92 Å and none at 7.15 Å", "energy_meV_per_magnetic_atom": -1.0}, {"order": "spins opposed in all of the Ni–Ni pairs at 5.49 Å, none at 5.92 Å and none at 7.15 Å", "energy_meV_per_magnetic_atom": -1.0}, {"order": "parallel spins", "energy_meV_per_magnetic_atom": 0}]}, "ground_state": {"method": "r²SCAN+U", "program": "dft", "energy_above_hull_meV_per_atom": 0}, "notes_on_the_results": {"notes": ["By their coarse meshes of k-points, the list's energies can be several meV off.", "Spins are opposed in all of the Ni–Ni pairs at 5.49 Å and in none at 5.92 Å. The spins form alternating (1 0 −1) layers, 4.6 Å apart.", "This is the lowest state found from nine collinear starts. The list's distances and energies, per Ni, are from rougher runs with fewer k-points, on the structure relaxed from parallel spins. With the full k-points, and relaxed only where that promised a gain, this state lies 1.0 meV per Ni below parallel spins. Relaxing this order promised next to no gain, so its structure is the one to which the parallel start relaxed. The list leaves out further states, from −0.1 up."]}}